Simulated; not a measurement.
{"formula": "NaBi(CO3)2", "space_group": "C2/c", "property": "spin–orbit splittings at the band edges", "method": {"name": "r²SCAN with spin–orbit coupling", "program": "dft", "known_error": "In our tests on 11 semiconductors with no atom heavier than tellurium, r²SCAN's split-off energies were typically 5% under the measured ones (in Carrier and Wei, arXiv:cond-mat/0403409), while its gaps are usually too narrow, and its spin splittings have had only one test against measurement (Sakano et al., arXiv:1205.3005)."}, "notes": ["The bands, and so the gap, were made self-consistent with spin–orbit coupling, with no atom moved.", "The crystal has an inversion, which with time reversal keeps every level twofold, so no band's spins are split.", "Coordinates of k are in the reciprocal axes of the conventional cell.", "The remaining notes are on the crystal's structure and ground state.", "With spin–orbit coupling a gap in r²SCAN is usually too narrow, so it needn't be nearer the real one than the gap without."], "caution": "The crystal's structure or ground state is in some doubt; see the notes after the results.", "values": {"r²SCAN_gap_without_the_coupling_eV": 4.53, "r²SCAN_gap_with_the_coupling_eV": 3.73, "valence_top_at": "zone-boundary point k = (0.5, 0.5, 0)", "conduction_bottom_at": "near k = (0.44, 0.02, 0.3)", "valence_spin_splitting_meV": 0, "valence_spin_splitting_coefficient_α_eV_Å": 0, "conduction_spin_splitting_meV": 0, "conduction_spin_splitting_coefficient_α_eV_Å": 0}, "structure": {"cell": {"a": 8.91, "b": 9.241, "c": 6.335, "beta": 108.29}, "sites": [["Na", "4e", 0, 0.0962, 0.25], ["Bi", "4e", 0, 0.6544, 0.25], ["C", "8f", 0.236, 0.381, 0.1946], ["O", "8f", 0.1258, 0.1467, 0.6667], ["O", "8f", 0.1387, 0.2763, 0.116], ["O", "8f", 0.1998, 0.4894, 0.6287]], "relaxed_in": "r²SCAN", "starting_structure": "a calculated one from the Alexandria database"}, "ground_state": {"method": "r²SCAN", "program": "dft", "energy_above_hull_meV_per_atom": 21, "magnetic_order": "none"}, "notes_on_the_results": {"notes": ["Without the coupling, neither edge is a threefold level that lies clear of the other bands, so no split-off energy is given.", "The remaining notes are on the crystal's structure and ground state.", "The crystal's relaxation moved far from the starting structure.", "The crystal lies 21 meV per atom above another structure of this formula, one from our own calculations in space group P2_1.", "Without spin–orbit coupling, a wide gap in r²SCAN of an oxide of Bi is typically within about 10% of the measured edge of absorption."]}, "run_times": {"this_property": ["r²SCAN+SOC single point with band energies (20 atoms, 40 k-points, with a search for the band edges over many further k-points): 13 s on 16 vCPUs (AMD EPYC)."]}}